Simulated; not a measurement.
{"formula": "CsAl3P6O20", "space_group": "Aea2", "property": "band gap under pressure", "method": {"name": "r²SCAN, from cells of slightly less and more volume with the shape and atoms relaxed, at 0 K", "program": "dft", "known_error": "In our tests of r²SCAN on nine mostly stiff crystals without moments, the gap's dE/d ln V was on average 1.0 eV from the measured one and its dE/dP 7 meV per GPa, though a soft crystal's error per GPa can be many times that."}, "notes": ["The remaining notes are on the crystal's structure and ground state.", "The gap in r²SCAN is typically 20 to 30% too narrow, by our tests."], "caution": "Some of these results are doubtful; see the notes after them.", "values": {"gap_slope_with_pressure_meV_per_GPa": null, "gap_slope_with_log_volume_eV": null, "least_direct_gap_slope_with_log_volume_eV": -3.34, "hydrostatic_bulk_modulus_GPa": 64.2}, "structure": {"cell": {"a": 12.223, "b": 13.335, "c": 10.058}, "sites": [["Cs", "4a", 0, 0, -0.0002], ["Al", "4a", 0, 0, 0.3801], ["Al", "8b", 0.2212, 0.2281, 0.5491], ["P", "8b", 0.0424, 0.3124, 0.0661], ["P", "8b", 0.1953, 0.3669, 0.2701], ["P", "8b", 0.2195, 0.0773, 0.3028], ["O", "8b", 0.0518, 0.4051, 0.9779], ["O", "8b", 0.0709, 0.2278, 0.5745], ["O", "8b", 0.0734, 0.352, 0.215], ["O", "8b", 0.1052, 0.035, 0.2703], ["O", "8b", 0.1257, 0.2344, 0.0292], ["O", "8b", 0.1961, 0.4841, 0.2975], ["O", "8b", 0.2018, 0.3152, 0.4005], ["O", "8b", 0.2216, 0.1126, 0.4446], ["O", "8b", 0.225, 0.3438, 0.6617], ["O", "8b", 0.2407, 0.1489, 0.7012]], "relaxed_in": "r²SCAN", "starting_structure": "a measured one from the Crystallography Open Database"}, "ground_state": {"method": "r²SCAN", "program": "dft", "energy_above_hull_meV_per_atom": 4, "band_gap_eV": 6.32, "magnetic_order": "none"}, "notes_on_the_results": {"notes": ["With 2% less and more volume (steps of 0.02 in ln V), and the shape and atoms relaxed, the pressure changes by +1.31 and −1.26 GPa, which is a bulk modulus of 64.2 GPa. Each 1% of volume changes a by 0.19%, b by 0.46% and c by 0.35%.", "The r²SCAN gap changes by +64 meV when squeezed and by −79 meV when stretched. Those make no single slope, as the top of the valence bands moves to another k-point when stretched. The squeezed side alone gives a dE/d ln V of −3.22 eV and the stretched side −3.95, and neither counts as a result.", "The least direct gap changes by +64 meV when squeezed and by −69 meV when stretched, so its dE/d ln V is −3.34 eV and its dE/dP is 52.0 meV per GPa.", "Its elastic constants didn't settle whether the structure is mechanically stable, and these results are for it with its symmetry kept."]}, "run_times": {"this_property": ["r²SCAN relaxation in a fixed cell, 6 runs (60 atoms, 48 k-points): from 31 s (1 step) to 2.8 min (6 steps) on 16 vCPUs, summing to 8.8 min.", "r²SCAN single point with band energies, 3 runs (60 atoms, 16 k-points, bands at 12 k-points): 13 to 30 s each on 16 vCPUs, summing to 58 s.", "Together these used 2.6 vCPU-hours."]}}